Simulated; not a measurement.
{"formula": "Fe3Si", "space_group": "Fm-3m", "property": "the elastic constants, and the bulk, shear and Young's moduli", "method": {"name": "small strains, starting from the crystal as relaxed in revPBE", "program": "our DFT code", "run_in": "revPBE", "as_run": ["Our DFT code strained the relaxed crystal, in revPBE."], "in_general": "The cell is strained slightly along each independent direction, its atoms are relaxed, and the elastic constants are read from the stresses, in the ground state's own method and magnetic order. The moduli are Hill's means for a dense polycrystal at 0 K. They say how a perfect crystal gives at first, and nothing of when it yields or breaks. Our DFT code, VASP or ABINIT gives the forces and stresses, and our own scripts fit the constants to them. Outside our DFT code they also relax the atoms, and they correct VASP's stress for its cutoff."}, "notes": ["Our DFT code strained the relaxed crystal, in revPBE."], "structure": {"cell": {"a": 5.635}, "sites": [["Fe", "4a", 0, 0, 0], ["Fe", "8c", 0.25, 0.25, 0.25], ["Si", "4b", 0.5, 0.5, 0.5]], "relaxed_in": "revPBE", "starting_structure": "a measured one from the Crystallography Open Database"}, "values": {"bulk_modulus_in_GPa": 209, "shear_modulus_in_GPa": 89, "Young's_modulus_in_GPa": 235}, "notes_on_the_results": {"notes": ["Elastic constants in GPa (atoms relaxed under strains of about 2%): C₁₁ = 270, C₁₂ = 178, C₄₄ = 140.", "A polycrystal, by Hill's mean: bulk modulus 209 GPa, shear modulus 89.4 GPa, Young's modulus 235 GPa, Poisson's ratio 0.31."]}, "run_times": {"this_calculation": ["Our DFT code, revPBE relaxation in a fixed cell for the elastic constants, 3 runs (4 atoms, 19×19×19 k-mesh, spin-polarised): from 4 s (1 step) to 85 s (3 steps) on 16 vCPUs, summing to 2.2 min."]}}